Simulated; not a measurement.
{"formula": "Tl4Sm3DyS8", "space_group": "R-3m", "property": "relaxed structure and formation energy", "method": {"name": "r²SCAN+rVV10", "program": "our DFT code"}, "notes": ["A learned potential took the relaxation's first steps, and DFT finished it. No distortion of lower symmetry was looked for, except any that an order of spins or orbitals brings, so the crystal may be unstable against one.", "The values with spin–orbit coupling rest on a further run, with no atom moved. All the others leave it out. In our tests on six compounds, our DFT code and VASP differed by 0.01 eV per atom on average in the coupling's effect on the formation energy.", "The hull is built from a list of measured and predicted phases of these elements, in the same method. Most of those were relaxed by a learned potential and then loosely by DFT, which in a few left the potential's cell as it was.", "A label such as Tl1 counts that element's sites, in the structure's order.", "Our list of phases has no other structure of this formula, so none was compared.", "Sm and Dy are calculated as trivalent, with their 4f electrons held in the core, so those moments and levels are left out. Their PAW files are pslibrary's, regenerated with an added f projector that was set by agreement with VASP.", "Holding 4f in the core leaves false steps in formation energy from one lanthanide to the next. The energy above the hull mostly cancels these steps. A frozen 4f shell overstates the lanthanides' contraction. In our r²SCAN tests against measured cells, insulators' volumes were typically 2% too large with Pr or Nd and 1 to 2% too small with Dy to Tm, against 0.5% too large with Y, La or Lu. Sm's empty 4f level may really lie below the conduction band, and narrow the gap.", "The gap in r²SCAN+rVV10 is typically 20 to 30% too narrow, by our tests.", "Its values with spin–orbit coupling are our DFT code's without it, plus the changes that VASP finds in r²SCAN, since our DFT code can't add it with our PAW files that hold 4f electrons in the core."], "caution": "Some of these results are doubtful; see the notes after them.", "values": {"formation_energy_eV_per_atom": -1.714, "energy_above_hull_meV_per_atom": 2, "band_gap_eV": 1.73, "density_g_per_cm3": 6.6, "volume_Å3_per_atom": 26.54, "magnetic_order_without_4f_moments": "none", "formation_energy_with_spin_orbit_eV_per_atom": -1.678, "band_gap_with_spin_orbit_eV": 1.71, "dimensions_of_bonding": 3, "is_polar": false, "nearest_neighbours_Å": {"Dy–S": 2.76, "Sm–S": 2.8, "Tl–S": 3.21}, "neighbours": {"Tl1": "6 S at 3.25 Å [TlS₆ octahedron, angles 79 to 101°]", "Tl2": "6 S at 3.21 Å [TlS₆ octahedron, angles 77 to 103°]", "Sm": "6 S at 2.80 Å [SmS₆ octahedron, angles 85 to 95°]", "Dy": "6 S at 2.76 Å [DyS₆ octahedron]", "S1": "3 Sm at 2.80 Å and 3 Tl at 3.21 Å", "S2": "1 Dy at 2.76 Å, 2 Sm at 2.80 Å and 3 Tl (2 at 3.21 and 1 at 3.25 Å)"}, "lowest_mixture_of_other_formulas": [{"formula": "TlSmS2", "space_group": "R-3m", "share_of_atoms": 0.75, "formation_energy_eV_per_atom": -1.707, "structure_is_from": "the Materials Project"}, {"formula": "TlDyS2", "space_group": "R-3m", "share_of_atoms": 0.25, "formation_energy_eV_per_atom": -1.739, "structure_is_from": "the Materials Project"}], "energy_above_that_mixture_meV_per_atom": 2}, "structure": {"cell": {"a": 8.114, "c": 22.34}, "sites": [["Tl", "3a", 0, 0, 0], ["Tl", "9e", 0.5, 0, 0], ["Sm", "9d", 0.5, 0, 0.5], ["Dy", "3b", 0, 0, 0.5], ["S", "6c", 0, 0, 0.2351], ["S", "18h", 0.1641, 0.8359, 0.5676]], "relaxed_in": "r²SCAN+rVV10", "before_relaxation": {"source": "a calculated one from the Alexandria database", "space_group": "R-3m", "cell": {"a": 8.206, "c": 22.533}, "sites": [["Tl", "3a", 0, 0, 0], ["Tl", "9e", 0.5, 0, 0], ["Sm", "9d", 0.5, 0, 0.5], ["Dy", "3b", 0, 0, 0.5], ["S", "6c", 0, 0, 0.2342], ["S", "18h", 0.1642, 0.8358, 0.5668]]}}, "notes_on_the_results": {"notes": ["Through its 6 S, Tl1 shares edges with 6 Tl and 6 Sm, and corners with 6 Dy. Through its 6 S, Tl2 shares edges with 6 Tl, 4 Sm and 2 Dy, and corners with 6 Sm. Through its 6 S, Sm shares edges with 6 Tl, 4 Sm and 2 Dy, and corners with 6 Tl. Through its 6 S, Dy shares edges with 6 Tl and 6 Sm, and corners with 6 Tl.", "The formation energy is relative to hcp Tl, rhombohedral Sm, hcp Dy (taken without spin, though weak 5d moments would lower that metal by about 20 meV per atom in r²SCAN with 4f frozen) and orthorhombic S₈.", "No moments survive from a start with parallel spins.", "Whether the band gap is direct is left open, since the calculated cell is nearly 4 copies of a smaller one, whose bands it folds together.", "In VASP's r²SCAN, the gap with spin–orbit coupling is 1.77 eV, against 1.78 eV without it."], "on_the_method": {"known_error": "On compounds with a large volume per atom in our tests, it missed measured formation enthalpies by 0.06 eV per atom and volumes by 1.7% on average. Its competing phases and elements may have used any of our builds. Put on one zero, their energies agreed within 0.13 meV per atom in nine of ten, but about one magnetic run in fifty ended in another state."}}, "run_times": {"relaxation_and_ground_state": ["The learned potential PET-OMat, first guess at the structure, which DFT may not use (16 atoms): 8 s on 4 vCPUs (Intel Xeon).", "Our DFT code, r²SCAN+rVV10 single point (16 atoms, 25 k-points, spin-polarised): 13 s on 4 vCPUs (Intel Xeon).", "Our DFT code, r²SCAN+rVV10 relaxation, 2 runs (16 atoms): 7 s (25 k-points, 5 steps) and 8 s (98 k-points, 2 steps) on 16 vCPUs (Intel Xeon).", "Our DFT code, r²SCAN+rVV10 single point with band energies (16 atoms, 25 k-points, bands at 35 k-points): 7 s on 16 vCPUs (Intel Xeon).", "Our DFT code, r²SCAN+rVV10 single point with band energies (16 atoms, 25 k-points, bands at 14 k-points): 27 s on 4 vCPUs (Intel Xeon)."]}}